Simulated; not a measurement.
{"formula": "AgGaSeS", "space_group": "Cc", "property": "effective masses", "method": {"name": "r²SCAN without spin–orbit coupling or phonons, as the bare bands' conductivity masses, averaged over each edge's carriers at 300 K", "program": "The DFT code and BoltzTraP2 26.3.1", "known_error": "In our tests against HSE06 with spin–orbit coupling, r²SCAN's mean masses were 8% off for the electrons of 12 semiconductors and 13% off for the holes of nine, which were mostly too light."}, "notes": ["A carrier's mass is the harmonic mean over directions.", "The distance to the next band is the least at one k-point, among the states within 0.1 eV of the edge.", "The remaining notes are on the crystal's structure and ground state.", "r²SCAN puts Cu's and Ag's filled d levels too high, so such a compound's gap is typically 0.6 to 1.1 eV too narrow, and can close."], "structure": {"cell": {"a": 8.315, "b": 8.338, "c": 6.71, "beta": 127.41}, "sites": [["Ag", "4a", 0, 0.1449, 0], ["Ga", "4a", 0.0147, 0.3787, 0.5024], ["Se", "4a", 0.1504, 0.1361, 0.746], ["S", "4a", 0.1206, 0.3995, 0.2571]], "relaxed_in": "r²SCAN", "starting_structure": "a calculated one from the Materials Project"}, "values": {"electron_mass_mₑ": 0.15, "electron_masses_by_direction_mₑ": {"at 22° from the normal to the ab plane": 0.14, "at 22° from a": 0.16, "along b": 0.16}, "electron_density_of_states_mass_mₑ": 0.15, "effective_density_of_conduction_states_at_300_K_per_cm3": 1.4e+18, "conduction_bottom_at": "Γ", "distance_to_the_next_conduction_band_eV": 1.64, "hole_mass_mₑ": 0.67, "hole_masses_by_direction_mₑ": {"at 21° from the normal to the bc plane": 0.34, "along b": 1.1, "at 21° from c": 1.6}, "hole_density_of_states_mass_mₑ": 0.84, "effective_density_of_valence_states_at_300_K_per_cm3": 1.9e+19, "valence_top_at": "Γ", "distance_to_the_next_valence_band_eV": 0.23}, "ground_state": {"method": "r²SCAN", "program": "dft", "energy_above_hull_meV_per_atom": 3, "magnetic_order": "none"}, "run_times": {"this_property": ["r²SCAN single point with band energies (8 atoms, 60 k-points, bands at 88 k-points): 23 s on 4 vCPUs (AMD EPYC).", "r²SCAN single point with band energies, 4 runs (8 atoms, 60 k-points): from 14 s (bands at 320 k-points) to 22 s (bands at 295 k-points) on 16 vCPUs (AMD EPYC), summing to 67 s.", "BoltzTraP2, band interpolation and Boltzmann transport (8 atoms, 4 bands, 620 irreducible k-points): 7 s on 4 vCPUs (Intel Xeon).", "Together these used 20 vCPU-minutes."]}}